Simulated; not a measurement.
{"formula": "Na3LiI4", "space_group": "Cmmm", "property": "Bader charges", "method": {"name": "r²SCAN+rVV10, with Bader's analysis of the density", "program": "our DFT code", "known_error": "In our tests on over 100 crystals, our DFT code's and VASP's mean charges of an element differed by 0.01 e in the median, and by about 0.3 e at most, in perchlorates, where our DFT code's match a calculation with all the electrons."}, "notes": ["A Bader charge is not an oxidation state: in a salt it's usually smaller, and in an alloy it also counts how the atoms share the space.", "Our own script averages the atoms' charges, and gives any maximum of the density on a bond between two like atoms of a non-metal or metalloid to those atoms.", "The values leave out spin–orbit coupling.", "The remaining notes are on the crystal's structure and ground state.", "The gap of a halide in r²SCAN+rVV10 is typically 25 to 35% too narrow, by our tests.", "With spin–orbit coupling a gap in r²SCAN+rVV10 is usually too narrow, so it needn't be nearer the real one than the gap without."], "caution": "The crystal's structure or ground state is in some doubt; see the notes after the results.", "values": {"mean_charges_e": {"Na": 0.86, "Li": 0.92, "I": -0.88}, "mean_basin_volumes_Å3": {"Na": 10.0, "Li": 4.5, "I": 53.8}}, "structure": {"cell": {"a": 8.924, "b": 12.594, "c": 4.444}, "sites": [["Na", "2a", 0, 0, 0], ["Na", "4f", 0.25, 0.25, 0.5], ["Li", "2b", 0.5, 0, 0], ["I", "4h", 0.2612, 0, 0.5], ["I", "4i", 0, 0.2559, 0]], "relaxed_in": "r²SCAN+rVV10", "starting_structure": "a calculated one from the Alexandria database"}, "ground_state": {"method": "r²SCAN+rVV10", "program": "our DFT code", "energy_above_hull_meV_per_atom": 8, "magnetic_order": "none"}, "notes_on_the_results": {"notes": ["The remaining notes are on the crystal's structure and ground state.", "Learned potentials relaxed some other structures of this formula and put them higher, and DFT didn't calculate them, so one may still be lower."]}, "run_times": {"this_property": ["Our DFT code, r²SCAN+rVV10 single point with Bader charges (8 atoms, 144 k-points): 28 s on 4 vCPUs (Intel Xeon)."]}}